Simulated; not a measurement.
{"formula": "RbKGa3", "space_group": "I4/mmm", "property": "spin–orbit splittings at the band edges", "method": {"name": "r²SCAN with spin–orbit coupling", "program": "dft", "known_error": "In our tests on 11 semiconductors with no atom heavier than tellurium, r²SCAN's split-off energies were typically 5% under the measured ones (in Carrier and Wei, arXiv:cond-mat/0403409), while its gaps are usually too narrow, and its spin splittings have had only one test against measurement (Sakano et al., arXiv:1205.3005)."}, "notes": ["The bands, and so the gap, were made self-consistent with spin–orbit coupling, with no atom moved.", "The crystal has an inversion, which with time reversal keeps every level twofold, so no band's spins are split.", "Coordinates of k are in the reciprocal axes of the conventional cell."], "caution": "The crystal's structure or ground state is in some doubt; see the notes after the results.", "values": {"r²SCAN_gap_without_the_coupling_eV": 0.42, "r²SCAN_gap_with_the_coupling_eV": 0.42, "valence_top_at": "near k = (0.38, 0.37, 0)", "conduction_bottom_at": "near k = (0.4, 0.4, 1)", "valence_spin_splitting_meV": 0, "valence_spin_splitting_coefficient_α_eV_Å": 0, "conduction_spin_splitting_meV": 0, "conduction_spin_splitting_coefficient_α_eV_Å": 0}, "structure": {"cell": {"a": 6.127, "c": 15.174}, "sites": [["Rb", "4e", 0, 0, 0.3884], ["K", "4d", 0, 0.5, 0.25], ["Ga", "4e", 0, 0, 0.1345], ["Ga", "8i", 0.2933, 0, 0]], "relaxed_in": "r²SCAN", "starting_structure": "a calculated one from the Open Quantum Materials Database"}, "ground_state": {"method": "r²SCAN", "program": "dft", "energy_above_hull_meV_per_atom": 2, "magnetic_order": "none"}, "notes_on_the_results": {"notes": ["Without the coupling, neither edge is a threefold level that lies clear of the other bands, so no split-off energy is given.", "The remaining notes are on the crystal's structure and ground state.", "In r²SCAN, a gap as narrow as this crystal's is often half the real one, or less."]}, "run_times": {"this_property": ["r²SCAN+SOC single point with band energies (10 atoms, 75 k-points, with a search for the band edges over many further k-points): 7 s on 16 vCPUs (AMD EPYC)."]}}